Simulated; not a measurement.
{"title": "Selective deposition: a molecule's loss from a full layer of EtOH [ethanol] on bare TiN(100), by H₂O [water]", "notation": "A star marks what is bound to the surface. Where an atom or a bond is called the face's, it may be the layer's.", "scope": "Only a few sorts of loss were searched, and “the by-product” is whatever leaves the layer. The co-reactant has to react within the layer. Any that splits elsewhere on the metal and diffuses in is left out. No other isomer of what leaves was searched.", "series": [{"series": "Selective deposition: a molecule's loss from a layer of EtOH [ethanol] on each surface, by H₂O [water]", "what_changes": "the surface"}, {"series": "Selective deposition: a molecule's loss from a layer of each inhibitor on bare TiN(100), by H₂O [water]", "what_changes": "the inhibitor"}, {"series": "Selective deposition: a molecule's loss from a layer of EtOH [ethanol] on bare TiN(100), by each co-reactant", "what_changes": "the co-reactant"}], "method": {"slab": "The slab was cut from the bulk crystal, with 4 atomic layers. The lowest 2 are held at the bulk's places. Its pattern was then repeated in a wider cell. It carries a layer of C₂H₅O from EtOH, held by O–Ti bonds (EtOH → C₂H₅O* + ½ H₂), with 12 in the cell, or 6.7 per nm². Learned potentials proposed that packing, and it's full by our own criterion. For each sort of loss up to three molecules were tried, from the half that the potential finds better held (or the nearest pairs, for a disulfide), and the easiest is given. A weaker one may go sooner, and the last ones later. For this record DFT relaxed all but the 80 held atoms of the slab's 256 (Ti₈₀C₂₄H₆₀N₈₀O₁₂), in a periodic cell of 13.36 by 13.36 Å at 90° (1.78 nm²) that is 27.5 Å high.", "dft": "Plane-wave PAW DFT, with a cutoff of 540 eV (around which the plane waves fade out), a 2×2 mesh of k-points shifted from Γ by 0.5 and 0.5 of a step, Gaussian smearing of 0.2 eV and a dipole correction. Each gas is one molecule in a box, at the same cutoff. Structures were converged on r²SCAN+rVV10's own forces, to 0.03 eV/Å unless a doubt says otherwise, by our optimiser, in which a learned potential only chooses the next point. Each energy is then a single point with a search for lower electronic states, magnetic ones included. The values in optB88-vdW, rev-vdW-DF2 and RPBE are such single points on r²SCAN+rVV10's structures, and not those methods' own minima or saddles. RPBE has no dispersion term, so can put a state that dispersion binds, as it does a large adsorbed molecule, far too high.", "search_for_poses": "The bound state is the lowest unreacted one that the searches for reactions met, so only places near the reacting sites were tried.", "search_for_reactions": "The sorts of reaction were chosen by rule, from the molecule's groups and the face's sites. Each was searched with the potential PET-MAD (PET-MAD-S 1.6, learned from r²SCAN without spin), with D3(BJ) added, from many docked starts at a few sites of each kind, by climbing from half-made bonds and by driving them. DFT followed the likeliest paths of the likeliest sorts, going by their tops and by how firmly their products are held. A product is its own path's, and a lower one may lie at another site. A saddle has a negative curvature in DFT, and was followed down on both sides. No barrier was searched for between the gas, the bound state and a path's own start. A lower path, or another reaction altogether, may exist.", "warnings": "The optimiser's points go through the program's interface for dynamics, which can warn of a trajectory's energy whenever the search jumps to an unrelated structure. A real change of electronic state at a given structure shows against its single point, and is then listed as a doubt.", "states": "All of these are r²SCAN+rVV10's, unless a key names another method. An atom's number is its place in the cell, and a bonded neighbour is any atom within about 1.3 times the sum of the covalent radii, which at a saddle can be a mere contact. Energies count from the surface before the step, with any arriving gas far away. An imaginary wavenumber is from DFT's curvature along a direction that the optimiser's model gave, so its size is a lower limit. Where a molecule has no bound empty level, its LUMO is a state of its box. A d band's centre is taken from 10 eV below the Fermi level to 5 eV above. The dipole is the whole cell's, and is positive where its positive end is on top. Lists of vibrations hold the other atoms still, and so can give a smaller imaginary one. Positions are those of the molecule and the atoms that hold it, with the vacuum along +z."}, "known_errors": ["This method's transition states missed our check against measurements: r²SCAN+rVV10 put 18 of 19, mostly of small molecules on silicon and metals, lower against the gas than experiments do, and was off by 0.38 eV on average (76% of their mean size, or 3.7 decades in a rate at 250 °C), and rev-vdW-DF2 by 0.30 eV (59%). A second check judged r²SCAN+rVV10's mean errors by pass marks that we fixed beforehand. Its measurements are mostly of small molecules, and its desorptions mostly of weakly bound ones, near 200 K. The 55 free-energy barriers to desorption from metals were 22% off, mostly too high, which passes, but is no better than guessing one value for all (rev-vdW-DF2 was 30% off, mostly too low, and misses). Without Au and Ag r²SCAN+rVV10's error is 32%, which would miss. The 31 on bare oxides and graphite were 18% off, which passes (rev-vdW-DF2 was 29% off, and misses). The 20 prefactors of desorption were 1.5 decades off, mostly too high, which only just passes, but is no better than guessing one value for all. The 16 free-energy barriers to a first reaction on metals were 26% off, mostly too low, which misses (rev-vdW-DF2 was 26% off, mostly too low, and misses). The 14 free-energy barriers to a layer's decomposition on metals were 51% off, mostly too high, which misses, and is no better than guessing one value for all (rev-vdW-DF2 was 50% off, and misses). The worst was four times too high, in a perfect layer that left its fragments no free site, and 3 more layers gave no value. The 10 chances that a precursor reacts at a collision were 4.2 decades off, too high in 8, which misses, and is no better than guessing one value for all (rev-vdW-DF2 was 4.0 decades off, too high in 8, and misses). About half of those references are our estimates from the dose that saturates a face, whereas the calculation is for its best site. The 12 chances that H₂ or CH₄ reacts at a collision with a metal were 1.6 decades off, too high in 12, which passes (rev-vdW-DF2 was 1.0 decades off, too high in 10, and passes). The 43 full layers' densities were 27% off, which misses. On metals the outcome was right for 42 of 43 molecules that react on heating, and 18 of 27 that leave whole, which misses. Another 5 of its slowest cases hadn't ended. No rate was checked for a precursor of Mo, Ru or Hf, on a native oxide, or for any precursor on a layer.", "Outside the rates, energies are electronic ones, extrapolated to no smearing, with no zero-point, thermal or entropy terms and no spin–orbit coupling. They hold for this slab and coverage, and the slab's size wasn't varied for this case.", "The layer is one small, perfect patch, and its neighbours' rearranging adds noise to every energy. A molecule beside a gap, a step or an earlier loss may go much sooner. One that has made further bonds to the face or to its neighbours, which this layer leaves out, may go much later.", "These are calculated steps on ideal slabs, and no forecast of whether or where a film grows, even where the methods agree. A rule that we built on such steps called 22 of 50 published cases of selective deposition rightly (44%), where always saying “no selectivity” gets 25."], "binding": {"reference": "The binding counts from another form of the surface, 0.16 eV below the prepared one in r²SCAN+rVV10, which was met in this search, so that the surface's own rearrangement isn't taken for binding. “The surface alone” below is that form, whose levels and dipole can differ from the prepared one's.", "value": {"quantity": "adsorption energy, which is negative where it binds. With its sign turned it's the barrier to desorption, if none lies in the way of adsorption", "eV": {"r²SCAN+rVV10": -1.07, "optB88-vdW": -0.93, "rev-vdW-DF2": -0.91, "RPBE": -0.13}, "agreement": "The slab's 3 methods with dispersion agree on the sign, and span 0.16 eV, or 15% of r²SCAN+rVV10's value. RPBE, without dispersion, has the same sign as r²SCAN+rVV10."}, "held_by": "1 bond between its O and the face's Ti and 2 hydrogen bonds between its H and the face's O", "shortest_distances_Å": {"its O to the face's Ti": 2.13, "its H to the face's O": 1.66}, "its_most_stretched_bond": "O–H, by 5%", "states": {"the surface alone": {"bonded_neighbours_Å": {"Ti124": "N104 1.98, N159 2.10, N156 2.10, N160 2.11, N157 2.13", "O187": "C186 1.40, Ti129 1.83"}, "bader_charges_e": {"Ti124": 1.87, "O187": -1.14}, "work_function_eV": 3.28, "d_band_centres_from_the_fermi_level_eV": {"Ti124": 0.57}, "dipole_e_Å": -0.79}, "the free molecule": {"bonded_neighbours_Å": {"O257": "H258 0.96, H259 0.96", "H259": "O257 0.96"}, "bader_charges_e": {"O257": -1.13, "H259": 0.57}, "homo_lumo_gap_eV": {"r²SCAN+rVV10": 7.22}}, "the bound molecule": {"bonded_neighbours_Å": {"Ti124": "N104 2.06, N160 2.11, N156 2.12, N157 2.12, N159 2.13, O257 2.13", "O187": "C186 1.41, Ti129 1.91", "O257": "H258 0.99, H259 1.00, Ti124 2.13", "H259": "O257 1.00"}, "bader_charges_e": {"Ti124": 1.95, "O187": -1.18, "O257": -1.25, "H259": 0.63, "sum over the atoms from the gas": 0.0}, "work_function_eV": 3.27, "dipole_e_Å": -0.79}}, "vibrations": {"method": "r²SCAN+rVV10, harmonic, with imaginary wavenumbers written as negative", "moving_atoms": "H2O3", "zero_point_energy_less_the_reactants_eV": 0.12, "wavenumbers_per_cm": [3283, 2970, 1656, 1031, 981, 880, 798, 627, 449, 391, 347, 337, 327, 244, 221]}, "positions_Å": "N104 14.69 10.70 10.24; Ti124 14.70 10.68 12.30; Ti129 16.04 8.01 12.47; N156 12.70 11.36 12.32; N157 15.35 12.70 12.31; N159 14.02 8.67 12.27; N160 16.71 10.01 12.30; C186 15.17 7.27 15.22; O187 15.89 8.14 14.37; O257 14.67 10.48 14.42; H258 13.74 10.17 14.54; H259 15.22 9.65 14.54"}, "reactions": [{"sort": "the group's replacement by the co-reactant", "equation": "C₂H₅O* + H₂O → EtOH + OH*", "reacting_bonds": {"where_the_path's_search_began": "at a Ti atom bonded to five N, for the first molecule that was tried", "bonds_to_form": ["H258–O251"], "bonds_to_break": ["O257–H258"], "pairs_that_the_search_drew_together": ["O257–Ti124"], "bonds_free_to_break_or_stay": ["O251–Ti123"]}, "outcome": "One saddle was found on the path.", "doubts": ["Some of these results are doubtful; see the notes after them."], "reference": "Its energies count from another form of the surface, 0.16 eV below the prepared one in r²SCAN+rVV10.", "values": [{"quantity": "barrier, from the bound molecule to the highest saddle", "eV": {"r²SCAN+rVV10": 0.19, "optB88-vdW": 0.2, "rev-vdW-DF2": 0.18, "RPBE": 0.19}, "agreement": "The slab's 3 methods with dispersion span 0.02 eV, or 11% of r²SCAN+rVV10's value."}, {"quantity": "energy of the highest saddle, from the reactants apart", "eV": {"r²SCAN+rVV10": -0.88, "optB88-vdW": -0.73, "rev-vdW-DF2": -0.73, "RPBE": 0.06}, "agreement": "The slab's 3 methods with dispersion agree on the sign, and span 0.15 eV, or 17% of r²SCAN+rVV10's value. RPBE, without dispersion, has the opposite sign to r²SCAN+rVV10."}, {"quantity": "reaction energy with all the products on the surface, from the reactants apart", "eV": {"r²SCAN+rVV10": -0.89, "optB88-vdW": -0.74, "rev-vdW-DF2": -0.73, "RPBE": 0.04}, "agreement": "The slab's 3 methods with dispersion agree on the sign, and span 0.16 eV, or 18% of r²SCAN+rVV10's value. RPBE, without dispersion, has the opposite sign to r²SCAN+rVV10."}, {"quantity": "reaction energy with the by-product in the gas, from the reactants apart", "eV": {"r²SCAN+rVV10": 0.51, "optB88-vdW": 0.58, "rev-vdW-DF2": 0.45, "RPBE": -0.32}, "agreement": "The slab's 3 methods with dispersion agree on the sign, and span 0.13 eV, or 25% of r²SCAN+rVV10's value. RPBE, without dispersion, has the opposite sign to r²SCAN+rVV10."}, {"quantity": "desorption energy of the by-product, which includes the surface's relaxation afterwards, with no barrier searched for", "eV": {"r²SCAN+rVV10": 1.4, "optB88-vdW": 1.32, "rev-vdW-DF2": 1.18, "RPBE": -0.37}, "agreement": "The slab's 3 methods with dispersion agree on the sign, and span 0.22 eV, or 16% of r²SCAN+rVV10's value. RPBE, without dispersion, has the opposite sign to r²SCAN+rVV10."}], "states": [{"state": "the path's start", "is": "a minimum", "energy_eV": -1.08, "lengths_Å": {"H258–O251": 1.74, "O257–H258": 0.99, "O257–Ti124": 2.13, "O251–Ti123": 1.85}, "bonded_neighbours_Å": {"Ti123": "O251 1.85, N158 2.11, N155 2.12, N159 2.12, N156 2.15, N103 2.31", "Ti124": "N104 2.06, N160 2.11, N156 2.12, N157 2.12, N159 2.13, O257 2.13", "O251": "C250 1.41, Ti123 1.85", "O257": "H258 0.99, H259 1.00, Ti124 2.13", "H258": "O257 0.99"}, "bader_charges_e": {"Ti123": 2.05, "Ti124": 1.95, "O251": -1.19, "O257": -1.25, "H258": 0.62, "sum over the atoms from the gas": 0.0}, "work_function_eV": 3.27, "dipole_e_Å": -0.79}, {"state": "the saddle", "is": "a saddle", "energy_eV": -0.88, "lengths_Å": {"H258–O251": 1.14, "O257–H258": 1.29, "O257–Ti124": 1.99, "O251–Ti123": 2.05}, "angles_deg": {"O257–H258–O251": 173, "Ti123–O251–H258": 103}, "imaginary_wavenumber_per_cm": 301, "bonded_neighbours_Å": {"Ti123": "O251 2.05, N155 2.10, N158 2.10, N159 2.12, N156 2.13, N103 2.14", "Ti124": "O257 1.99, N157 2.11, N160 2.12, N156 2.12, N104 2.14, N159 2.15", "O251": "H258 1.14, C250 1.42, Ti123 2.05", "O257": "H259 0.98, Ti124 1.99", "H258": "O251 1.14"}, "bader_charges_e": {"Ti123": 2.0, "Ti124": 2.01, "O251": -1.23, "O257": -1.23, "H258": 0.64}, "work_function_eV": 3.3, "dipole_e_Å": -0.81}, {"state": "the path's end", "is": "a minimum", "energy_eV": -0.89, "lengths_Å": {"H258–O251": 1.05, "O257–H258": 1.43, "O257–Ti124": 1.94, "O251–Ti123": 2.1}, "bonded_neighbours_Å": {"Ti123": "O251 2.10, N155 2.10, N158 2.10, N103 2.11, N159 2.12, N156 2.13", "Ti124": "O257 1.94, N157 2.11, N160 2.12, N156 2.12, N159 2.16, N104 2.17", "O251": "H258 1.05, C250 1.43, Ti123 2.10", "O257": "H259 0.98, Ti124 1.94", "H258": "O251 1.05"}, "bader_charges_e": {"Ti123": 1.98, "Ti124": 2.02, "O251": -1.23, "O257": -1.22, "H258": 0.64}, "work_function_eV": 3.28, "dipole_e_Å": -0.8}, {"state": "the surface after the step", "is": "a minimum", "lengths_Å": {"O257–Ti124": 1.82}, "bonded_neighbours_Å": {"Ti123": "N103 1.96, N159 2.09, N155 2.10, N158 2.10, N156 2.11", "Ti124": "O257 1.82, N156 2.10, N157 2.13, N159 2.15, N160 2.16, N104 2.31", "O257": "H259 0.98, Ti124 1.82"}, "bader_charges_e": {"Ti123": 1.88, "Ti124": 2.06, "O257": -1.16}, "work_function_eV": 3.38, "dipole_e_Å": -0.88}, {"state": "the leaving gas", "is": "a molecule of C₂H₆O", "lengths_Å": {"H258–O251": 0.96}, "bonded_neighbours_Å": {"O251": "H258 0.96, C250 1.43", "H258": "O251 0.96"}, "bader_charges_e": {"O251": -1.11, "H258": 0.56}, "homo_lumo_gap_eV": {"r²SCAN+rVV10": 6.35}}], "vibrations_at_its_top": {"method": "r²SCAN+rVV10, harmonic, with imaginary wavenumbers written as negative", "moving_atoms": "C2H7O3Ti2", "zero_point_energy_less_the_reactants_eV": 0.03, "wavenumbers_per_cm": [3476, 3132, 3117, 3090, 3023, 3009, 1657, 1513, 1490, 1466, 1405, 1386, 1325, 1299, 1174, 1119, 1068, 1016, 933, 901, 819, 808, 705, 584, 478, 445, 372, 340, 291, 273, 265, 260, 241, 232, 204, 201, 178, 176, 145, 104, 85, -315]}, "positions_Å": {"the saddle": "N103 12.02 9.34 10.27; N104 14.69 10.70 10.25; Ti123 12.02 9.35 12.41; Ti124 14.70 10.70 12.39; N155 10.03 10.01 12.34; N156 12.69 11.37 12.31; N157 15.35 12.70 12.30; N158 11.36 7.35 12.35; N159 14.02 8.66 12.26; N160 16.71 10.01 12.31; C249 12.23 10.10 16.76; C250 12.04 9.03 15.71; O251 12.35 9.54 14.42; H252 11.59 10.96 16.53; H253 13.26 10.45 16.78; H254 11.98 9.71 17.75; H255 12.67 8.16 15.92; H256 11.01 8.69 15.70; O257 14.56 10.53 14.36; H258 13.38 10.02 14.46; H259 15.16 9.79 14.60", "the surface after the step": "N103 12.02 9.34 10.24; N104 14.69 10.70 10.25; Ti123 12.03 9.36 12.20; Ti124 14.67 10.70 12.57; N155 10.04 10.00 12.32; N156 12.69 11.35 12.31; N157 15.35 12.70 12.31; N158 11.37 7.37 12.33; N159 14.00 8.67 12.29; N160 16.70 10.01 12.30; O257 14.64 10.55 14.38; H259 15.14 9.75 14.66"}, "notes_on_the_results": {"doubts": ["The search met a form of the surface 0.16 eV below the one that it began from, and energies count from the lower. A state that doesn't share that form may be too high by about as much."]}}], "rates": {"about": "Rates are by transition-state theory, from each named method's energies on r²SCAN+rVV10's structures, with a value for each temperature. The spread is the range of the methods' logarithms. rev-vdW-DF2 and optB88-vdW are close kin, so their agreement shows little. Gases are ideal, with their translation, rigid rotation, symmetry number and spin. Calculated vibrations are r²SCAN+rVV10's harmonic ones, of the whole molecule and of the surface's light atoms that it engages. A small imaginary one counts as real, and any under 50 cm⁻¹ is raised to that. Every site is taken to cover 0.2 nm², to match the calculated one, to ignore its neighbours and to trap each molecule that strikes it while it's empty. Desorption follows from that by detailed balance. “At once” marks a constant over kT/h, about 10¹³ s⁻¹, where this theory fails and no spread is given. A reaction's rate is how fast an unreacted site is converted for good, if that were its only reaction. A layer's group that leaves as a molecule counts as lost only once it's in the gas. The rate includes the wait for a molecule, so it can't exceed the collisions, and methods that all reach that limit may still differ on the barrier. Tunnelling, other conformers and a weakly bound molecule's free gliding are left out, so the spread isn't the whole error. These are single steps on an ideal face, and not rates of growth.", "celsius": [150, 250, 350, 450], "gas_pressure_Pa": 10, "log10_collisions_with_a_site_per_second": [4.8, 4.7, 4.7, 4.7], "the_whole_molecule": {"vibrations": "calculated", "entropy_of_adsorption_J_per_mol_K_at_250_C_and_1_bar": -165, "desorption": {"log10_prefactor_per_second_at_250_C": 17.1, "arrhenius_activation_energy_eV_at_250_C": {"r²SCAN+rVV10": 0.99, "rev-vdW-DF2": 0.82, "optB88-vdW": 0.84}, "log10_rate_constant_per_second": {"r²SCAN+rVV10": [5.3, 7.6, 9.1, 10.2], "rev-vdW-DF2": [7.3, 9.2, 10.5, 11.4], "optB88-vdW": [7.1, 9.0, 10.3, 11.2], "spread": [2.0, 1.6, 1.4, 1.2]}}, "log10_share_of_sites_taken_if_it_did_not_react": {"r²SCAN+rVV10": [-0.7, -2.9, -4.4, -5.5], "rev-vdW-DF2": [-2.5, -4.5, -5.8, -6.7], "optB88-vdW": [-2.3, -4.3, -5.6, -6.6], "spread": [1.8, 1.6, 1.4, 1.2]}}, "reactions": [{"equation": "C₂H₅O* + H₂O → EtOH + OH*", "vibrations": "calculated", "over_its_transition_state_from_the_bound_molecule": {"log10_prefactor_per_second_at_250_C": 13.0, "arrhenius_activation_energy_eV_at_250_C": {"r²SCAN+rVV10": 0.13, "rev-vdW-DF2": 0.11, "optB88-vdW": 0.13}, "log10_rate_constant_per_second": {"r²SCAN+rVV10": [11.5, 11.8, 12.0, 12.1], "rev-vdW-DF2": [11.7, 11.9, 12.1, 12.2], "optB88-vdW": [11.5, 11.8, 12.0, 12.1], "spread": [0.2, 0.1, 0.1, 0.1]}}, "log10_reverse_rate_constant_per_second": {"r²SCAN+rVV10": ["at once", "at once", "at once", "at once"], "rev-vdW-DF2": ["at once", "at once", "at once", "at once"], "optB88-vdW": ["at once", "at once", "at once", "at once"]}, "desorption_of_its_by_product": {"log10_prefactor_per_second_at_250_C": 18.2, "arrhenius_activation_energy_eV_at_250_C": {"r²SCAN+rVV10": 1.32, "rev-vdW-DF2": 1.1, "optB88-vdW": 1.25}, "log10_rate_constant_per_second": {"r²SCAN+rVV10": [2.4, 5.5, 7.5, 8.9], "rev-vdW-DF2": [5.0, 7.5, 9.2, 10.4], "optB88-vdW": [3.3, 6.2, 8.1, 9.4], "spread": [2.6, 2.0, 1.7, 1.5]}}, "log10_chance_that_a_colliding_molecule_reacts_before_it_leaves": {"r²SCAN+rVV10": [-4.8, -3.6, -2.9, -2.3], "rev-vdW-DF2": [-4.1, -3.1, -2.4, -1.9], "optB88-vdW": [-5.7, -4.4, -3.5, -2.8], "spread": [1.6, 1.3, 1.1, 0.9]}, "log10_rate_per_site_per_second": {"r²SCAN+rVV10": [-0.1, 1.1, 1.8, 2.3], "rev-vdW-DF2": [0.6, 1.6, 2.3, 2.7], "optB88-vdW": [-0.9, 0.4, 1.2, 1.8], "spread": [1.5, 1.2, 1.1, 0.9]}}]}, "run_times": ["r²SCAN+rVV10 relaxation, with the learned potential PET-MAD choosing the steps, 5 runs (250 to 259 atoms): 361 to 1,445 s each on 16 vCPUs (AMD EPYC, Intel Xeon).", "a run of the DFT code that needed more memory (256 atoms): 904 s on 16 vCPUs (Intel Xeon).", "r²SCAN+rVV10 single point, with a search for lower electronic states (256 atoms): 601 s on 32 vCPUs (AMD EPYC).", "r²SCAN+rVV10 relaxation of a molecule in the DFT code, with the learned potential PET-MAD choosing the steps, 2 runs (3 to 9 atoms): 14 to 59 s each on 8 vCPUs (AMD EPYC, Intel Xeon).", "r²SCAN+rVV10 single point of a molecule in the DFT code, with a search for lower electronic states, 2 runs (3 to 9 atoms): 15 to 54 s each on 8 vCPUs (AMD EPYC, Intel Xeon).", "search for the step's paths with the learned potential PET-MAD and D3(BJ) (259 atoms): 7,584 s on 32 vCPUs (Intel Xeon).", "r²SCAN+rVV10 search for saddles and their ends in the DFT code, with the learned potential PET-MAD choosing the steps (259 atoms): 3,729 s on 16 vCPUs (Intel Xeon).", "r²SCAN+rVV10 single point, with a search for lower electronic states, 7 runs (250 to 259 atoms): 1,122 to 2,295 s each on 16 vCPUs (AMD EPYC, Intel Xeon).", "anneals by molecular dynamics, and relaxations with a learned potential, and not DFT (250 atoms): 56 s on one shared H100.", "rev-vdW-DF2 single point of a molecule in the DFT code, with a search for lower electronic states, 2 runs (3 to 9 atoms): 9 to 21 s each on 8 vCPUs (AMD EPYC).", "optB88-vdW single point of a molecule in the DFT code, with a search for lower electronic states, 2 runs (3 to 9 atoms): 16 to 21 s each on 8 vCPUs (AMD EPYC).", "RPBE single point of a molecule in the DFT code, with a search for lower electronic states, 2 runs (3 to 9 atoms): 6 to 15 s each on 8 vCPUs (AMD EPYC).", "rev-vdW-DF2 single point, with a search for lower electronic states (256 atoms): 1,236 s on 16 vCPUs (Intel Xeon).", "optB88-vdW single point, with a search for lower electronic states (256 atoms): 637 s on 16 vCPUs (AMD EPYC).", "RPBE single point, with a search for lower electronic states (256 atoms): 587 s on 16 vCPUs (AMD EPYC).", "rev-vdW-DF2 single points on 4 structures in the DFT code, with a search for lower electronic states (259 atoms): 1,808 s on 16 vCPUs (AMD EPYC).", "optB88-vdW single points on 4 structures in the DFT code, with a search for lower electronic states (259 atoms): 4,783 s on 16 vCPUs (Intel Xeon).", "RPBE single points on 4 structures in the DFT code, with a search for lower electronic states (259 atoms): 5,335 s on 16 vCPUs (Intel Xeon).", "r²SCAN+rVV10 force constants by finite differences in the DFT code, 7 runs (250 to 259 atoms): 1,552 to 20,225 s each on 16 vCPUs (AMD EPYC, Intel Xeon).", "r²SCAN+rVV10 force constants by finite differences in the DFT code, 2 runs (3 to 9 atoms): 57 to 205 s each on 8 vCPUs (AMD EPYC)."]}